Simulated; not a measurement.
{"fragment": "CHCC", "formula": "C3H", "face": "Ni(111)", "about": "Part of a network of reactions for the thermal atomic layer deposition of Ni on itself. The slab was cut from the crystal at rev-vdW-DF2's lattice (a = 3.497 Å), and is 6.1 Å thick, with its lowest 50% of atoms held. It's a magnet in rev-vdW-DF2, with up to 0.7 μB on an atom, and the learned potentials that proposed its structures take no spin. In rev-vdW-DF2's tests of this slab with Cl, CO and an adatom, a finer k-mesh than the energies' moved an energy of adsorption by up to 0.01 eV (0.8%), a wider cell (where the site was the same) by 0.007 eV (0.4%), and more held layers by 0.01 eV (0.6%), where the percentages are of those energies' mean size. r²SCAN+rVV10 makes the clean slab a stronger magnet than rev-vdW-DF2 does (0.81 μB an atom against 0.65), and can stand apart on it: counted from CH₄ and H₂, it puts a C atom 0.48 eV higher, against at most 0.13 on the pure metals without spin.", "method": "Plane-wave PAW DFT. rev-vdW-DF2 made the structures and vibrations, from starts that learned potentials proposed, and r²SCAN+rVV10, optB88-vdW and RPBE are single points on those structures. optB88-vdW is close kin to rev-vdW-DF2, so their agreement shows little, and RPBE has no dispersion, so it binds large fragments too weakly. A star marks what is adsorbed. Each fragment is alone in its cell on a clean face, where a film that grows is crowded and rough. Energies are electronic, with no zero-point energy unless they say so. The slab is Ni64, with its lowest 32 atoms held, in a cell of 0.85 nm² by 22.5 Å, with a dipole correction. Its k-mesh is 2×2 shifted for structures and 3×3 shifted for energies, which are extrapolated from a Gaussian smearing of 0.2 eV. Each energy had a search for lower electronic states. rev-vdW-DF2's also tested for a magnet, and the other methods have spin only where it found one. Free molecules and solids were relaxed in rev-vdW-DF2 too, in cells and meshes of their own, and each method has one cutoff for them and the slab. Atoms count as bonded within 1.22 times the sum of their covalent radii plus 0.1 Å, and hollows of different stacking aren't told apart. Wavenumbers are with the slab held still, so by the reduced mass the stretch of a bond to one of its atoms is too low, by up to about half where that atom is much the lighter.", "search": "The learned potential PET-MAD relaxed 112 starts, which were made by docking it at random sites. It then tried 64 changes to the lowest. Another learned potential relaxed 144 more starts. DFT relaxed 2 of the proposed structures.", "known_errors": ["Against 9 binding energies of H, O and small molecules on Ru, Rh and Ir, derived from measurements, the mean absolute error was 0.33 eV (29% of the mean size) in rev-vdW-DF2, 0.49 (43%) in r²SCAN+rVV10, 0.33 (29%) in optB88-vdW and 0.29 (25%) in RPBE. In rev-vdW-DF2, all of them were too strong. RPBE's error is mostly that of NH₃ and two alkanes, which it binds too weakly or not at all. In rev-vdW-DF2, 7 differences between them of over 0.2 eV (0.61 on average) were 25% off, and 100% had the right sign. So rev-vdW-DF2 missed our pass mark (0.2 eV and 25%, with differences under 50% off and 85% right in sign). Trends between faces are barely tested. No measured case had a halogen, a precursor or a large ligand, or was on Mo or a compound.", "A random 75 early fragments were searched again, about three times as hard and from another seed. In rev-vdW-DF2 that found a state over 0.1 eV lower (3% of a mean formation energy) in 6 of them, by at most 0.8 eV. The larger ones among them had had about 50 to 65 starts on PET-MAD, where later ones have 112."], "first_starts_that_became_something_else_on_PET-MAD": {"CCHC*": 1}, "formation_energy_eV": {"reaction": "3 CH4(g) → CHCC* + 5.5 H2(g)", "rev-vdW-DF2": 4.36, "r²SCAN+rVV10": 4.86, "optB88-vdW": 4.43, "RPBE": 5.44, "range": "1.08 eV, 23% of their mean size (0.50 eV without RPBE)", "signs": "agree"}, "in_rev-vdW-DF2": {"bonded": "C to 3 Ni; C to 2 Ni (×2)", "bonds_to_the_slab_Å": {"C1–Ni(s)": [1.87, 1.89, 1.98], "C2–Ni(s)": [1.97, 2.18], "C3–Ni(s)": [1.96, 1.96]}, "own_bonds_Å": {"C1–C2": 1.35, "C2–C3": 1.37, "C3–H4": 1.1}, "bader_charge_e": -0.79, "bader_charges_e": {"C1": -0.32, "C2": -0.38, "C3": -0.19, "H4": 0.1}, "work_function_eV": {"clean": 5.33, "with_it": 5.08}, "d_band_centre_of_the_bonded_atoms_when_clean_eV": -1.46, "moment_of_the_cell_μB": {"clean": 41.45, "with_it": 39.58}, "largest_move_of_a_slab_atom_Å": 0.19, "wavenumbers_cm-1": "198 254 303 399 436 460 500 652 961 1013 1565 3033", "poses_and_their_eV_above_it_on_the_structures_mesh": [["C to 3 Ni; C to 2 Ni (×2)", 0.0], ["C to 3 Ni; C to 2 Ni (×2)", 0.03]], "structure_Å": "C1 0.00 0.00 1.25; C2 -0.50 1.21 1.54; C3 -1.14 2.43 1.63; H4 -1.28 3.01 2.55; Ni(s) 0.03 -1.54 0.19; Ni(s) -1.35 0.54 -0.10; Ni(s) 1.33 0.60 0.05; Ni(s) 0.05 2.76 0.11; Ni(s) -2.43 2.72 0.18"}, "run_times": ["a search for a fragment's poses with the learned potential PET-MAD (68 atoms): 569 s on 16 vCPUs (Intel Xeon).", "relaxations with a learned potential, and not DFT (68 atoms): 14 s on one shared H100.", "rev-vdW-DF2 relaxation of a slab, 3 runs (64 to 68 atoms): 78 to 123 s each on 16 vCPUs (AMD EPYC, Intel Xeon).", "rev-vdW-DF2 single point on a slab, with a search for lower electronic states, 3 runs (64 to 68 atoms): 145 to 226 s each on 16 vCPUs (AMD EPYC, Intel Xeon).", "r²SCAN+rVV10 single point on a slab, with a search for lower electronic states, 2 runs (64 to 68 atoms): 404 to 550 s each on 16 vCPUs (AMD EPYC, Intel Xeon).", "optB88-vdW single point on a slab, with a search for lower electronic states, 2 runs (64 to 68 atoms): 158 to 418 s each on 16 vCPUs (AMD EPYC, Intel Xeon).", "RPBE single point on a slab, with a search for lower electronic states, 2 runs (64 to 68 atoms): 139 to 316 s each on 16 vCPUs (AMD EPYC, Intel Xeon).", "rev-vdW-DF2 force constants of an adsorbate by finite differences in the DFT code (68 atoms): 623 s on 16 vCPUs (AMD EPYC)."]}